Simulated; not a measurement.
{"formula": "MoTe2", "space_group": "P-6m2", "property": "band gap", "method": {"name": "HSE06, without phonons or spin–orbit coupling, but for the values that name the coupling", "program": "dft", "known_error": "In our tests on 150 semiconductors to which it gave 1 to 4 eV, HSE06 missed the measured gap by 0.3 eV on average, and was up to about 1 eV too narrow in ionic ones."}, "notes": ["HSE06's band edges were sought on its k-mesh, at points where the ground state's bands lie at or near their edges, and where its own levels pointed to a narrower gap. So a place that symmetry doesn't fix is usually taken from those bands, and is only rough.", "The change that spin–orbit coupling makes to the gap is from HSE06 made self-consistent with it.", "In our tests on 16 gaps under 4 eV, HSE06 with the coupling was 0.2 eV narrower than measured on average, and it can be 1 eV narrower in an ionic crystal.", "Coordinates of k are in the reciprocal axes of the conventional cell."], "structure": {"cell": {"a": 3.547, "c": 28.715}, "sites": [["Mo", "1a", 0, 0, 0], ["Mo", "1d", "1/3", "2/3", 0.5], ["Mo", "2g", 0, 0, 0.2523], ["Te", "2g", 0, 0, 0.4376], ["Te", "2h", "1/3", "2/3", 0.0624], ["Te", "2i", "2/3", "1/3", 0.1899], ["Te", "2i", "2/3", "1/3", 0.3147]], "relaxed_in": "r²SCAN+rVV10", "starting_structure": "a calculated one from the Open Quantum Materials Database"}, "values": {"band_gap_eV": 1.27, "gap_type": "indirect", "valence_top_at": "Γ", "conduction_bottom_at": "near k = (0.2, 0.2, 0)", "least_direct_gap_eV": 1.4, "least_direct_gap_at": "K", "band_gap_with_spin_orbit_eV": 1.17, "gap_type_with_spin_orbit": "direct, or nearly so", "least_direct_gap_with_spin_orbit_eV": 1.17}, "measured": ["Measured on MoTe2 (2H hexagonal, P63/mmc): band gap 0.83 eV.", "Measured on MoTe2 (2H, P63/mmc): band gap 1.0 eV.", "Measured on MoTe2 (P63/mmc): band gap 1.0 eV (single crystal, resistivity versus temperature).", "Measured on Te2Mo (P63/mmc): smallest direct gap 1.03 eV (room-temperature photoluminescence)."], "ground_state": {"method": "r²SCAN+rVV10", "program": "dft", "energy_above_hull_meV_per_atom": 8, "band_gap_eV": 0.94, "band_gap_with_spin_orbit_eV": 0.92, "magnetic_order": "none"}, "notes_on_the_results": {"notes": ["The remaining notes are on the crystal's structure and ground state.", "The crystal lies 8 meV per atom above another structure of this formula, a measured one (COD 9009147) in space group P6_3/mmc."]}, "run_times": {"this_property": ["HSE06 single point with band energies, 2 runs (12 atoms): 23 s (25 k-points, bands at 1 k-point) and 39 s (64 k-points, bands at 5 k-points) on 16 vCPUs (AMD EPYC).", "HSE06 single point (12 atoms, 64 k-points): 38 s on 16 vCPUs (AMD EPYC).", "HSE06+SOC single point with band energies (12 atoms, 25 k-points, bands at 1 k-point): 2.1 min on 32 vCPUs (AMD EPYC).", "Together these used 95 vCPU-minutes."]}}